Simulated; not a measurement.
{"formula": "Cs2ZnI2Br2", "space_group": "Ama2", "property": "electric field gradients and quadrupole couplings", "method": {"name": "r²SCAN+rVV10", "program": "dft", "known_error": "In our tests on 74 crystals, 83 quadrupole couplings of various elements lay typically 10% from the measured ones, and within 25% four times in five, though small ones can be far off."}, "notes": ["The gradients are for atoms at rest. Vzz is the tensor's principal value of largest size. A coupling is the size of eQVzz/h, for the isotope's tabulated quadrupole moment Q (Stone, IAEA, INDC(NDS)-0833, 2021). A site's number counts its element's sites in the structure's order.", "Spin–orbit coupling is left out, which can move the gradients at and beside I. In our tests it moved some heavy elements' by next to nothing, and Bi's in Bi₂Se₃ by over half.", "The remaining notes are on the crystal's structure and ground state.", "The gap of a halide in r²SCAN+rVV10 is typically 25 to 35% too narrow, by our tests.", "With spin–orbit coupling a gap in r²SCAN+rVV10 is usually too narrow, so it needn't be nearer the real one than the gap without."], "structure": {"cell": {"a": 11.855, "b": 11.818, "c": 8.466}, "sites": [["Cs", "4a", 0, 0, 0], ["Cs", "4b", 0.25, 0.1683, 0.4337], ["Zn", "4b", 0.25, 0.285, 0.9389], ["I", "8c", 0.0676, 0.3174, 0.1063], ["Br", "4b", 0.25, 0.096, 0.8311], ["Br", "4b", 0.25, 0.4103, 0.7112]], "relaxed_in": "r²SCAN+rVV10", "starting_structure": "a calculated one, made by putting other elements into a structure from the Materials Project or the Crystallography Open Database and relaxing it with the learned potential PET-OMat"}, "values": {"sites": {"Cs1": {"Vzz_1e21_V_per_m2": -6.42, "asymmetry": 0.11, "isotope": "133Cs", "quadrupole_coupling_size_MHz": 0.532, "highest_NQR_line_MHz": 0.114}, "Cs2": {"Vzz_1e21_V_per_m2": -4.61, "asymmetry": 0.25, "isotope": "133Cs", "quadrupole_coupling_size_MHz": 0.383, "highest_NQR_line_MHz": 0.081}, "Zn": {"Vzz_1e21_V_per_m2": -0.54, "asymmetry": 0.15, "isotope": "67Zn", "quadrupole_coupling_size_MHz": 1.61, "highest_NQR_line_MHz": 0.48}, "I": {"Vzz_1e21_V_per_m2": 32.2, "asymmetry": 0.07, "isotope": "127I", "quadrupole_coupling_size_MHz": 536, "highest_NQR_line_MHz": 161}, "Br1": {"Vzz_1e21_V_per_m2": 22.1, "asymmetry": 0.02, "Vzz_axis": "towards a neighbouring Zn", "isotope": "79Br", "quadrupole_coupling_size_MHz": 165, "highest_NQR_line_MHz": 82.7}, "Br2": {"Vzz_1e21_V_per_m2": 19.4, "asymmetry": 0.11, "Vzz_axis": "towards a neighbouring Zn", "isotope": "79Br", "quadrupole_coupling_size_MHz": 145, "highest_NQR_line_MHz": 72.6}}}, "ground_state": {"method": "r²SCAN+rVV10", "program": "dft", "energy_above_hull_meV_per_atom": 17, "magnetic_order": "none"}, "notes_on_the_results": {"notes": ["By Löwdin's projections, Br1's p orbital along the axis of Vzz holds 1.77 electrons, and the two across it 1.86 each on average; Br2's p orbital along the axis of Vzz holds 1.77 electrons, and the two across it 1.87 each on average. These counts move charge from anions to cations, so they compare only between sites with like neighbours, and to about 0.03 electron. In our tests an imbalance of under 0.2 electron followed the gradient poorly."]}, "run_times": {"this_property": ["r²SCAN+rVV10 single point with electric field gradients (14 atoms, 96 k-points): 25 s on 16 vCPUs (Intel Xeon).", "r²SCAN+rVV10 single point (14 atoms, 96 k-points): 13 s on 16 vCPUs (AMD EPYC).", "Together these used 10 vCPU-minutes."]}}